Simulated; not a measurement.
{"formula": "C9H12O5", "space_group": "P2_1", "property": "orbital make-up of the electronic states", "method": {"name": "r²SCAN+rVV10, with Löwdin's projections of the states", "program": "our DFT code", "known_error": "In our tests on 61 crystals, our DFT code and VASP agreed within 0.05 eV on a centre and 1 point on a share nine times in ten, but another choice of orbitals often changes a share by 10 to 60% of itself, and typically moves a centre by 0.1 eV, or by 0.3 for an early metal's d and 0.7 for a metal's p."}, "notes": ["Our DFT code projects the states on free atoms' orbitals, made orthogonal by Löwdin's method, and our own script averages over energy, so counts and shares are approximate.", "A shell's centre is the mean energy of the middle 80% of its filled states, over all its element's atoms, and its marks are the means around their 10% and 90% points. Its count includes its share of the bonds, so a formally empty shell has one too.", "What a shell has below the lowest energy that is counted, as in the 2s bands of N, O and F, is left out, so its count can be short.", "Energies are from the valence-band top, and states are counted down to −12 eV. A shell may have gaps between its marks, so its centre is a mean and needn't be a level. Weight in a distant band can pull a mark far out, and the centre too.", "The shares of the highest filled and the lowest empty state are means over any states that are degenerate with them. Those within 0.3 eV can differ, since a flatter band nearby can outweigh that state.", "The rest of the states lies in shells that aren't named, such as most elements' outer s, or in no orbital, as between the atoms.", "The remaining notes are on the crystal's structure and ground state.", "In a crystal of molecules, the gap in r²SCAN+rVV10 was typically 35 to 45% narrower than by G₀W₀ in our tests."], "values": {"filled_shells": {"C 2p": {"electrons_per_atom": 2.6, "centre_eV": -4.89, "lower_mark_eV": -8.7, "upper_mark_eV": -2.1}, "H 1s": {"electrons_per_atom": 0.7, "centre_eV": -4.89, "lower_mark_eV": -9.3, "upper_mark_eV": -2.0}, "O 2p": {"electrons_per_atom": 4.5, "centre_eV": -3.47, "lower_mark_eV": -8.0, "upper_mark_eV": -0.5}}, "shares_within_0.3_eV_of_the_valence_band_top_percent": {"O 2p": 68, "C 2p": 17, "H 1s": 12, "the rest": 3}, "shares_within_0.3_eV_of_the_conduction_band_bottom_percent": {"C 2p": 51, "O 2p": 32, "H 1s": 11, "the rest": 6}, "shares_of_the_highest_filled_state_percent": {"O 2p": 68, "C 2p": 18, "H 1s": 11, "the rest": 3}, "shares_of_the_lowest_empty_state_percent": {"C 2p": 51, "O 2p": 31, "H 1s": 12, "the rest": 6}}, "structure": {"cell": {"a": 9.828, "b": 4.425, "c": 10.643, "beta": 108.88}, "sites": [["C", "2a", 0.0169, 0, 0.1557], ["C", "2a", 0.1227, 0.1022, 0.2857], ["C", "2a", 0.1685, 0.8475, 0.4916], ["C", "2a", 0.1991, 0.9893, 0.6272], ["C", "2a", 0.2201, 0.6263, 0.978], ["C", "2a", 0.2698, 0.9492, 0.3174], ["C", "2a", 0.3106, 0.8725, 0.4633], ["C", "2a", 0.327, 0.1886, 0.6411], ["C", "2a", 0.3499, 0.8091, 0.985], ["H", "2a", 0.0102, 0.261, 0.8409], ["H", "2a", 0.06, 0.0395, 0.0747], ["H", "2a", 0.1101, 0.1214, 0.6384], ["H", "2a", 0.1324, 0.3485, 0.2831], ["H", "2a", 0.1286, 0.6153, 0.4864], ["H", "2a", 0.2284, 0.8184, 0.7052], ["H", "2a", 0.2624, 0.7405, 0.2606], ["H", "2a", 0.32, 1.0337, 0.9435], ["H", "2a", 0.3495, 0.0923, 0.2953], ["H", "2a", 0.38, 0.6758, 0.4923], ["H", "2a", 0.4058, 0.695, 0.9247], ["H", "2a", 0.4209, 0.8229, 0.0872], ["O", "2a", 0.0684, 0.0299, 0.3927], ["O", "2a", 0.1112, 0.68, 0.8658], ["O", "2a", 0.2116, 0.4446, 0.0607], ["O", "2a", 0.3773, 0.3841, 0.7222], ["O", "2a", 0.385, 0.125, 0.5451]], "relaxed_in": "r²SCAN+rVV10", "starting_structure": "a measured one from the Crystallography Open Database"}, "ground_state": {"method": "r²SCAN+rVV10", "program": "our DFT code", "energy_above_hull_meV_per_atom": 193, "magnetic_order": "none"}, "notes_on_the_results": {"notes": ["The remaining notes are on the crystal's structure and ground state.", "Its volume ends 8% smaller than in the measured structure from which it began. The calculation leaves out thermal and zero-point expansion."]}, "run_times": {"this_property": ["Our DFT code, r²SCAN+rVV10 single point with density of states (52 atoms, 54 k-points, 468-point k-mesh for the density of states): 2.9 min on 16 vCPUs (Intel Xeon)."]}}